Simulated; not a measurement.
{"formula": "BaCo2P2", "space_group": "I4/mmm", "property": "magnetic moments under pressure", "method": {"name": "r²SCAN, from cells of slightly less and more volume with the shape and atoms relaxed, at 0 K", "program": "dft", "known_error": "In our tests of r²SCAN on three strongly magnetic metals, the net moment's fall with pressure was within 12% of the measured one in two of them, but three times too small in YFe₂, and in 29 crystals whose d ln m/d ln V was 1 or more, another meta-GGA found no magnetic order in half, and typically differed by a factor of two in the rest."}, "notes": ["The remaining notes are on the crystal's structure and ground state.", "r²SCAN can give a metal moments that are too large, or that the real one lacks, and can choose the wrong order."], "caution": "The crystal's structure or ground state is in some doubt; see the notes after the results.", "structure": {"cell": {"a": 3.807, "c": 12.325}, "sites": [["Ba", "2a", 0, 0, 0], ["Co", "4d", 0, 0.5, 0.25], ["P", "4e", 0, 0, 0.3387]], "relaxed_in": "r²SCAN", "starting_structure": "a calculated one, made by putting other elements into a structure from the Materials Project or the Crystallography Open Database and relaxing it with the learned potential PET-OMat"}, "values": {"log_moment_slope_with_log_volume": 1.72, "hydrostatic_bulk_modulus_GPa": 89.3}, "ground_state": {"method": "r²SCAN", "program": "dft", "energy_above_hull_meV_per_atom": 0, "magnetic_order": "ferromagnetic", "kind_of_order_is_decided_in_this_method": false}, "notes_on_the_results": {"notes": ["With 2% less and more volume (steps of 0.02 in ln V), and the shape and atoms relaxed, in the same magnetic order, the pressure changes by +1.85 and −1.72 GPa, which is a bulk modulus of 89.3 GPa. Each 1% of volume changes a by 0.31% and c by 0.38%.", "The integral of the spin density's size, which is 0.26 μB per atom, changes by −3.74% when squeezed and by +3.15% when stretched, so d ln m/d ln V is 1.72. The net moment changes by −0.040 and +0.032 μB per formula unit.", "The remaining notes are on the crystal's structure and ground state.", "The magnetic order is undecided, since the lowest states are too close to rank with confidence."]}, "run_times": {"this_property": ["r²SCAN relaxation in a fixed cell, 7 runs (5 atoms, 972 k-points, spin-polarised): from 7 s (2 steps) to 16 s (3 steps) on 16 vCPUs (AMD EPYC), summing to 78 s."]}}